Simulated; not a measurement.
{"formula": "HgC4N2H4Cl2", "space_group": "C2/m", "property": "electric field gradients and quadrupole couplings", "method": {"name": "r²SCAN+rVV10", "program": "dft", "known_error": "These runs use's own PAW data, which differ from the ground state's."}, "notes": ["The gradients are for atoms at rest. Vzz is the tensor's principal value of largest size. A coupling is the size of eQVzz/h, for the isotope's tabulated quadrupole moment Q (Stone, IAEA, INDC(NDS)-0833, 2021).", "Spin–orbit coupling is left out, which can move the gradients at and beside Hg. In our tests it moved some heavy elements' by next to nothing, and Bi's in Bi₂Se₃ by over half.", "We haven't compared a gradient at Hg with measurement, so the known error doesn't cover it.", "Our tests had no ²H, and no ¹⁴N in a molecule. Where water or a CH₃, NH₃ or NH₄ group turns, a measured coupling is an average, and can be far smaller.", "The remaining notes are on the crystal's structure and ground state.", "The gap in r²SCAN+rVV10 is typically 20 to 30% too narrow, by our tests."], "caution": "The crystal's structure or ground state is in some doubt; see the notes after the results.", "structure": {"cell": {"a": 11.702, "b": 7.568, "c": 3.786, "beta": 94.99}, "sites": [["Hg", "2a", 0, 0, 0], ["C", "8j", 0.0904, 0.4083, 0.9047], ["N", "4g", 0, 0.3185, 0], ["H", "8j", 0.1629, 0.3335, 0.8249], ["Cl", "4i", 0.1631, 0, 0.5436]], "relaxed_in": "r²SCAN+rVV10", "starting_structure": "a measured one from the Crystallography Open Database"}, "values": {"sites": {"Hg": {"Vzz_1e21_V_per_m2": -8.96, "asymmetry": 0.13, "Vzz_axis": "along b (towards a neighbouring N)", "isotope": "201Hg", "quadrupole_coupling_size_MHz": 83.9, "highest_NQR_line_MHz": 42.1}, "C": {"Vzz_1e21_V_per_m2": 3.55, "asymmetry": 0.73}, "N": {"Vzz_1e21_V_per_m2": -7.64, "asymmetry": 0.53, "isotope": "14N", "quadrupole_coupling_size_MHz": 3.78, "highest_NQR_line_MHz": 3.33}, "H": {"Vzz_1e21_V_per_m2": 2.61, "asymmetry": 0.07, "isotope": "2H", "quadrupole_coupling_size_MHz": 0.181, "highest_NQR_line_MHz": 0.138}, "Cl": {"Vzz_1e21_V_per_m2": -8.25, "asymmetry": 0.12, "isotope": "35Cl", "quadrupole_coupling_size_MHz": 16.3, "highest_NQR_line_MHz": 8.17}}}, "ground_state": {"method": "r²SCAN+rVV10", "program": "dft", "energy_above_hull_meV_per_atom": 259, "magnetic_order": "none"}, "notes_on_the_results": {"notes": ["The remaining notes are on the crystal's structure and ground state.", "Its volume ends 6% smaller than in the measured structure from which it began. The calculation leaves out thermal and zero-point expansion.", "Learned potentials relaxed some other structures of this formula and put them higher, and DFT didn't calculate them, so one may still be lower."]}, "run_times": {"this_property": ["r²SCAN+rVV10 single point with electric field gradients (13 atoms, 240 k-points): 11 s on 4 vCPUs (Intel Xeon)."]}}